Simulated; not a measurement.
{"formula": "Cu2Al2TeSe3", "space_group": "C2", "property": "point defect", "of": {"defect": "N on Se's site", "site": ["Se", "2b", 0, 0.7636, 0.5]}, "method": {"name": "HSE06 supercell at one k-point, with the atoms held where r²SCAN left them after a search in PBEsol, and corrected for its size", "program": "VASP 6.6.1, with our DFT code for the band gap and the permittivities, and pydefect 0.10.1 for the correction", "known_error": "Only two deep acceptors' levels were checked, which were 0.06 and 0.13 eV deeper than measured."}, "notes": ["Only the nearest neighbours are listed, so longer bonds may be left out.", "A shallow level's depth isn't the hybrid's own, since the model takes its mass and permittivity from the study in r²SCAN.", "The remaining notes are on the crystal's structure and ground state.", "r²SCAN puts Cu's and Ag's filled d levels too high, so such a compound's gap is typically 0.6 to 1.1 eV too narrow, and can close."], "caution": "Some of these results are doubtful; see the notes after them.", "values": {"host_band_gap_eV": 2.09, "stable_charges": [0, -1], "transition_levels": [{"charges": "0/-1", "above_valence_band_eV": 0.08, "below_conduction_band_eV": 2.01, "kind": "shallow acceptor"}]}, "structure": {"cell": {"a": 12.59, "b": 5.707, "c": 5.71, "beta": 116.33}, "sites": [["Cu", "4c", 0.1308, 0, 0.8678], ["Al", "4c", 0.1294, 0.5241, 0.3908], ["Te", "2a", 0, 0.2559, 0], ["Se", "2b", 0, 0.7636, 0.5], ["Se", "4c", 0.25, 0.2647, 0.746]], "relaxed_in": "r²SCAN", "starting_structure": "a calculated one from the Open Quantum Materials Database"}, "ground_state": {"method": "r²SCAN", "program": "our DFT code", "energy_above_hull_meV_per_atom": 16, "magnetic_order": "none"}, "notes_on_the_results": {"notes": ["Charges from +1 to −1 were calculated, in a supercell of 48 atoms whose images lie 10.7 Å apart. There, at one mean-value k-point, away from Γ, VASP relaxed ten defect structures with PBEsol, and then, with r²SCAN, the best at each charge that the defect held. A relaxation stops, often at its first step in the second functional, once it is predicted to gain under 4 meV more in the first or 8 meV in the second, and that gain is counted. One that runs out of steps may have up to 50 meV left. The size correction (after Kumagai and Oba) uses a static permittivity of 9.1 to 9.6 by axis. Of two sites it is on the one that is lowest at a charge of −1, by 0.14 eV in PBEsol. Its other charges were started only there, and on another site its levels may differ.", "VASP then ran HSE06 on two of the defect's structures and on the perfect cell, with the atoms held. Those are the states that were stable in r²SCAN or might become so, and the hybrid hasn't tested any other charge. The valence-band top is the perfect cell's highest level, moved by r²SCAN's step from its k-point to the true top, and the gap of 2.1 eV is HSE06's by our DFT code. These values leave out spin–orbit coupling, which narrows the ground state's gap by 0.04 eV.", "As the Fermi level rises through the gap, the defect's charge goes from 0 to −1. (0/−1) is shallow: no deeper state of its hole was found, and a hydrogen-like model with a calculated band mass of 0.53 free-electron masses binds it by roughly 0.083 eV. No positive state was found to be stable in the gap.", "Counting from the valence-band top, the study from r²SCAN's energies, in the same gap, has (0/−1) shallow, about 0.083 eV from the valence-band top by a hydrogen-like model.", "At a charge of −1, it has 2 Al at 1.82 Å and 2 Cu at 1.99 Å, where Se had 2 Al at 2.41 Å and 2 Cu at 2.42 Å, and lies 0.3 Å off the site, and 2 Cu atoms have moved 0.6 to 0.8 Å towards the defect's site.", "In HSE06 some of the charge is in a band at a charge of 0, so that state is left out.", "These further numbers aren't settled. A state at a charge of 0 isn't counted, since some of the charge is in a band. If it is counted, then by HSE06's own states, at 0 and −1, (0/−1) lies 0.07 eV above the valence-band top. The energy of so spread a hole depends on the cell. At its one k-point, the perfect crystal's highest filled level lies 0.17 eV below the valence-band top, and the hole gains up to 0.12 eV by exchange with itself."]}, "run_times": {"this_property": ["Our DFT code, r²SCAN single point (8 atoms, 48 k-points): 7 s on 4 vCPUs (Intel Xeon 6975P-C).", "Our DFT code, HSE06 single point with band energies (8 atoms, 75 k-points, bands at 2 k-points): 97 s on 16 vCPUs (AMD EPYC).", "Our DFT code, r²SCAN single point with band energies (8 atoms, 5×5×5 k-mesh, bands at 4 k-points): 20 s on 4 vCPUs (AMD EPYC).", "Our DFT code, r²SCAN DFPT Γ-point phonons, permittivity and Born charges with their ground state (8 atoms, 128 k-points, further k-points of its own for the field's response): 79 s on 16 vCPUs (AMD EPYC).", "pydefect, finite-size charge corrections, 10 runs: 2 to 3 s each on 4 vCPUs (AMD EPYC), summing to 24 s.", "Its runs, timed or not, include those on the perfect crystal, and the semilocal search for the defect's structures."]}}